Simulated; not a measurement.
{"series": "Guests making the same hops into vacancies of amorphous WN, in which only the guest changes", "guest": "In", "host": "amorphous WN", "what": "One In atom on a site of W, hopping into a vacancy of that site's element beside it. A real glass needn't diffuse by vacancies, which can close up, above all when it's warm.", "method": "Plane-wave PAW DFT in our DFT code, in neutral cells at the host's own lattice, with a Gaussian smearing of 0.1 eV and no vibrational terms. r²SCAN relaxed the atoms to about 0.025 eV/Å, and ran climbing-image elastic bands to 0.06, at the one k-point (¼, ¼, ¼) and without the program's default test that a top has only one unstable direction. Its energies are single points with a search for lower electronic states, on a shifted 2×2×2 mesh, with a smooth cutoff centred on 510 eV, and are extrapolated to no smearing. PBEsol and RPBE have the same structures, scaled to the host's volume in that functional, with no relaxation or search of their own, so a very low barrier can come out negative. They start from r²SCAN's state, or for a foreign guest from V to Ni afresh, with a moment on it.", "search": "The learned potential PET-MAD-S 1.6 tried 24 random vacancies, each with up to three of its nearest like atoms. 24 stayed open at both ends of a hop with a barrier, and each took its easiest such hop. r²SCAN ran 12 of them for the host's own atom, and these are among those that it confirmed. So they aren't a fair sample of all its sites, and probably favour that atom over a guest. A guest starts from that atom's band. The potential also relaxed three bowed paths for it, and r²SCAN ran the lowest that went another way, if that was about as low. Other neighbours' hops, and the vacancy's way back round the guest, weren't tried.", "definitions": "The substitution energy is that of exchanging a host atom for the guest, with both elements as reservoirs. It and the binding count from any lower state to which the host relaxed once its atom was put back (host_settled_by_eV). A vacancy's formation energy is against its own element too. The binding is positive where the guest makes the vacancy cheaper to form. The barrier is the path's top over its start. The activation over the host's own atom is the guest's barrier, less that atom's on the same hop and less the binding. An element's reference is its crystal, relaxed in each functional: body-centred tetragonal In; body-centred cubic W. A rate is (kT/h) exp(−barrier/kT), with that prefactor assumed, for a guest that is already at the start. It ignores the hop back, and so is no rate of diffusion. Neighbours lie within 0.45 Å of the sum of the two covalent radii. Charges and volumes are Bader's, and are null where the program warned of unstable basins at or beside the guest, and for Be, whose charges proved erratic. Moments are Hirshfeld's, and in a host that is otherwise no magnet a small one on the cell alone may be an artefact. atoms_near lists those within 3.6 Å of the guest, by their x, y and z from it in Å. band is at the one k-point, and gives each image's distance of the guest from its start in Å, and its energy in eV. Of the other bands, an unfinished one was usually stopped as too high, so its top is no saddle, and one to no well ends under 0.05 eV below its top. band's_warnings are the program's own codes. estimated_change_at_a_relaxed_volume_eV comes from the pressures and the bulk modulus, and isn't included in any value.", "lab_check": "This sort of host hasn't been checked. In metallic glasses, changes between guests in the main method's mean activation over the host's own atom missed those in measured activation energies of diffusion by 105% of their size.", "known_errors": "Sites differ, and one guest's barriers in one host scatter by a median 60% of their mean. A missed path leaves a barrier too high. Twice as many bowed paths from another seed moved 48 barriers by a mean of 0.000 eV (0.0% of their mean size). Going from the one k-point to the mesh moved 1309 barriers of voids and vacancies by a mean of 0.05 eV (5% of their mean size), and a 3×3×3 mesh then moved 16 voids' barriers by a mean of 0.02 eV (1% of their mean size). VASP's r²SCAN, on the same structures, differed from 23 barriers by a mean of 0.005 eV (0.5% of their mean size). The test of a top's order left 13 voids' barriers unchanged, 12 of them in metallic glasses. Three more, in trial cells of nitrides, gave no comparison, as the repeat found a lower start. No larger cell was tried.", "the_host": {"cells": "3 periodic cells with no surface, chosen from four or five for a low energy and no strong Bragg peak, though so small a cell can be partly ordered or demixed. Learned potentials quenched them from the melt (NEP89, under 1 GPa, at about 200 and 500 K/ps; PET-MAD-S 1.6 at about 300 K/ps), with springs to keep hot anions from pairing. The learned PET-MAD-S 1.6 annealed each briefly and kept whichever of 360 or more local disturbances, swaps of unlike atoms among them, lowered it, and r²SCAN relaxed it to about zero stress. Such a glass can still settle further, and a deposited film can be more porous, less pure or crystalline.", "atoms_in_a_cell": {"N": 56, "W": 56}, "in_r²SCAN_without_spin": {"density_g_cm3": 14.01, "one_cell's_rough_bulk_modulus_GPa": 280, "states_at_the_Fermi_level_per_eV_and_atom": 0.3, "mean_Bader_charges_e": {"N": -1.47, "W": 1.47}}}, "over_the_hops": {"on_W_sites": {"substitution_energy_eV": {"count": 4, "mean": {"r²SCAN": 2.07, "PBEsol": 2.33, "RPBE": 2.2}, "r²SCAN's_range": [1.66, 3.07], "r²SCAN's_standard_error": 0.33, "methods'_agreement_beyond_0.05_eV": {"on_each_member's_sign": {"agree": 4, "disagree": 0}, "on_each_pair's_order": {"agree": 3, "disagree": 2, "too_close_to_tell": 1}}}, "binding_to_the_vacancy_eV": {"count": 1, "mean": {"r²SCAN": 0.6, "PBEsol": 0.65, "RPBE": 0.47}, "methods'_agreement_beyond_0.05_eV": {"on_each_member's_sign": {"agree": 1, "disagree": 0}}}, "barrier_eV": {"count": 2, "mean": {"r²SCAN": 0.18, "PBEsol": 0.18, "RPBE": 0.21}, "r²SCAN's_range": [0.06, 0.3], "r²SCAN's_standard_error": 0.12, "methods'_agreement_beyond_0.05_eV": {"on_each_member's_sign": {"agree": 1, "disagree": 0, "too_close_to_tell": 1}, "on_each_pair's_order": {"agree": 1, "disagree": 0}}}, "activation_over_the_host's_own_atom_eV": {"count": 1, "mean": {"r²SCAN": -1.94, "PBEsol": -1.99, "RPBE": -1.86}, "methods'_agreement_beyond_0.05_eV": {"on_each_member's_sign": {"agree": 1, "disagree": 0}}}}}, "hops": [{"hop": 1, "cell": 1, "between_sites_of": "W", "no_barrier": "The guest hardly rests at its start, as its path rises by under 0.05 eV, on the band or in the single points.", "no_binding": "The pair falls from its start with hardly any barrier, so that is no resting place.", "substitution_energy_eV": {"PBEsol": 2.06, "RPBE": 1.85}, "barrier_of_the_host's_own_atom_eV": {"r²SCAN": 0.86, "PBEsol": 0.86, "RPBE": 0.79}, "vacancy's_formation_energy_with_no_guest_eV": {"PBEsol": 2.28, "RPBE": 1.37}, "in_r²SCAN": {"with_no_vacancy": {"distance_from_the_site_Å": 0.1, "neighbours": {"N": {"count": 3, "shortest_Å": 2.26, "mean_Å": 2.36}, "W": {"count": 10, "shortest_Å": 2.87, "mean_Å": 3.04}}, "charge_e": 0.84, "volume_Å³": 14.2, "moment_μB": 0.0}, "at_the_start": {"neighbours": {"N": {"count": 5, "shortest_Å": 2.31, "mean_Å": 2.39}, "W": {"count": 10, "shortest_Å": 2.79, "mean_Å": 3.14}}, "charge_e": 1.11, "volume_Å³": 14.1, "moment_μB": 0.0, "atoms_near": "N -1.83 -1.33 0.45; N 1.03 -0.42 -2.03; N -1.61 0.81 -1.53; N 0.03 -0.62 2.29; N 1.00 1.91 1.42; W 2.48 -0.86 -0.93; W 1.54 -1.76 1.56; W -2.78 0.67 0.24; W 2.37 1.98 -0.38; W -0.42 0.14 -3.13; W -0.90 2.75 -1.43; W -1.21 -2.54 1.65; N -1.33 -1.70 -2.44; N -1.94 2.66 0.32; W -0.83 2.59 1.89; N 1.07 2.77 -1.53; W -1.78 0.17 2.84; N 1.92 -2.83 -0.17; W 1.37 0.67 3.12"}}}, {"hop": 2, "cell": 1, "between_sites_of": "W", "no_barrier": "From both sites the guest relaxed to within 1 Å of one place, so it makes no hop between them.", "no_binding": "The guest's places with and without the vacancy are 2.0 Å apart, so the difference between two sites would count as binding.", "doubts": ["At the start, the guest lies over 1 Å from its place in the hop of the host's own atom."], "substitution_energy_eV": {"r²SCAN": 1.81, "PBEsol": 2.0, "RPBE": 1.9}, "barrier_of_the_host's_own_atom_eV": {"r²SCAN": 0.85, "PBEsol": 0.78, "RPBE": 0.73}, "vacancy's_formation_energy_with_no_guest_eV": {"r²SCAN": 1.59, "PBEsol": 1.97, "RPBE": 1.27}, "in_r²SCAN": {"with_no_vacancy": {"distance_from_the_site_Å": 0.8, "neighbours": {"N": {"count": 4, "shortest_Å": 2.2, "mean_Å": 2.3}, "W": {"count": 8, "shortest_Å": 2.89, "mean_Å": 3.06}}, "charge_e": 1.16, "volume_Å³": 14.2, "moment_μB": 0.0}, "at_the_start": {"neighbours": {"N": {"count": 3, "shortest_Å": 2.06, "mean_Å": 2.19}, "W": {"count": 6, "shortest_Å": 2.89, "mean_Å": 3.15}}, "charge_e": 1.16, "volume_Å³": 15.6, "moment_μB": 0.0, "atoms_near": "N -0.10 -1.29 1.61; N -0.16 -1.55 -1.56; N -2.24 0.52 0.00; N 2.15 0.44 1.67; W -0.36 0.01 -2.86; W 0.31 2.75 -0.84; W 1.21 2.19 1.75; N -0.62 2.88 1.11; W 2.95 1.31 0.04; N -2.23 -2.50 0.01; W -2.33 2.45 0.07; W -0.26 -3.22 1.30; N 0.13 2.17 -2.75; N 3.38 -0.64 -0.78; W -1.06 -1.03 3.27"}}}, {"hop": 3, "cell": 2, "between_sites_of": "W", "no_binding": "The guest's places with and without the vacancy are 1.9 Å apart, so the difference between two sites would count as binding.", "doubts": ["At the start, the guest lies over 1 Å from its place in the hop of the host's own atom."], "barrier_eV": {"r²SCAN": 0.3, "PBEsol": 0.34, "RPBE": 0.34}, "end_over_start_eV": {"r²SCAN": 0.22, "PBEsol": 0.29, "RPBE": 0.27}, "substitution_energy_eV": {"r²SCAN": 1.66, "PBEsol": 1.85, "RPBE": 1.93}, "barrier_of_the_host's_own_atom_eV": {"r²SCAN": 1.75, "PBEsol": 1.77, "RPBE": 1.7}, "vacancy's_formation_energy_with_no_guest_eV": {"r²SCAN": 1.21, "PBEsol": 1.61, "RPBE": 0.85}, "log10_of_the_hop's_rate_per_s": {"100 °C": {"r²SCAN": 8.9, "PBEsol": 8.3, "RPBE": 8.3, "spread": 0.6}, "400 °C": {"r²SCAN": 10.9, "PBEsol": 10.6, "RPBE": 10.6, "spread": 0.3}}, "in_r²SCAN": {"with_no_vacancy": {"distance_from_the_site_Å": 0.6, "neighbours": {"N": {"count": 4, "shortest_Å": 2.11, "mean_Å": 2.18}, "W": {"count": 7, "shortest_Å": 2.9, "mean_Å": 3.11}}, "charge_e": 1.51, "volume_Å³": 13.0, "moment_μB": 0.0}, "at_the_start": {"neighbours": {"N": {"count": 4, "shortest_Å": 2.04, "mean_Å": 2.21}, "W": {"count": 4, "shortest_Å": 2.92, "mean_Å": 3.11}}, "charge_e": 1.48, "volume_Å³": 14.8, "moment_μB": 0.0}, "at_the_top": {"neighbours": {"N": {"count": 3, "shortest_Å": 2.0, "mean_Å": 2.08}, "W": {"count": 6, "shortest_Å": 3.17, "mean_Å": 3.37}}, "charge_e": 1.63, "volume_Å³": 14.3, "moment_μB": 0.0, "atoms_near": "N -1.31 -0.45 1.45; N 1.52 1.18 0.78; N 0.32 -0.20 -2.13; N -1.33 2.22 -0.10; N 2.10 -1.41 1.36; W 1.08 -2.11 -2.10; W -1.58 -0.12 -2.80; N -1.05 -2.25 -2.22; N -2.07 -2.70 0.31; W 0.94 2.24 2.41; W 1.19 1.36 -2.91; N -3.12 -0.41 -1.39; W 3.26 0.29 1.18; W 1.90 -2.92 0.14; W 2.34 2.55 -0.71; W -2.50 -1.63 1.92"}, "moving_most_across_the_top": "the guest", "at_the_end": {"neighbours": {"N": {"count": 4, "shortest_Å": 2.01, "mean_Å": 2.12}, "W": {"count": 6, "shortest_Å": 3.1, "mean_Å": 3.33}}, "charge_e": 1.68, "volume_Å³": 13.8, "moment_μB": 0.0}, "jump_Å": 1.09, "neighbours_left_behind": 4, "other_atoms_that_moved_over_1_Å": [], "band": [[0.0, 0.0], [0.0, 0.01], [0.0, 0.05], [0.1, 0.03], [0.2, 0.06], [0.3, 0.14], [0.5, 0.23], [0.7, 0.27], [0.9, 0.24], [1.1, 0.2]], "moved_with_spin": false, "rise_in_the_cell's_pressure_from_start_to_top_GPa": -0.07, "estimated_change_at_a_relaxed_volume_eV": {"barrier": 0.0}}}, {"hop": 4, "cell": 3, "between_sites_of": "W", "barrier_eV": {"r²SCAN": 0.06, "PBEsol": 0.03, "RPBE": 0.09}, "end_over_start_eV": {"r²SCAN": -1.44, "PBEsol": -1.48, "RPBE": -1.09}, "substitution_energy_eV": {"r²SCAN": 3.07, "PBEsol": 3.41, "RPBE": 3.1}, "binding_to_the_vacancy_eV": {"r²SCAN": 0.6, "PBEsol": 0.65, "RPBE": 0.47}, "activation_over_the_host's_own_atom_eV": {"r²SCAN": -1.94, "PBEsol": -1.99, "RPBE": -1.86}, "barrier_of_the_host's_own_atom_eV": {"r²SCAN": 1.4, "PBEsol": 1.37, "RPBE": 1.48}, "vacancy's_formation_energy_with_no_guest_eV": {"r²SCAN": 0.33, "PBEsol": 0.96, "RPBE": -0.12}, "log10_of_the_hop's_rate_per_s": {"100 °C": {"r²SCAN": 12.1, "PBEsol": 12.5, "RPBE": 11.7, "spread": 0.8}, "400 °C": {"r²SCAN": 12.7, "PBEsol": 12.9, "RPBE": 12.5, "spread": 0.4}}, "in_r²SCAN": {"with_no_vacancy": {"distance_from_the_site_Å": 0.0, "neighbours": {"N": {"count": 5, "shortest_Å": 2.1, "mean_Å": 2.22}, "W": {"count": 7, "shortest_Å": 2.69, "mean_Å": 3.11}}, "charge_e": 1.49, "volume_Å³": 12.3, "moment_μB": 0.0}, "at_the_start": {"neighbours": {"N": {"count": 4, "shortest_Å": 2.04, "mean_Å": 2.18}, "W": {"count": 6, "shortest_Å": 2.75, "mean_Å": 3.1}}, "charge_e": 1.51, "volume_Å³": 13.0, "moment_μB": 0.0, "atoms_near": "N 1.39 -1.44 -0.40; N -1.87 -0.99 0.28; N 0.66 0.49 1.98; N 0.48 1.71 -1.60; N -1.15 2.20 0.71; W 1.00 2.39 0.93; W -2.70 0.85 -0.18; W 0.65 -2.09 -2.09; W -2.07 -1.75 -1.54; W 3.19 -0.93 -0.65; W 1.50 0.72 -3.06"}, "at_the_top": {"neighbours": {"N": {"count": 3, "shortest_Å": 2.01, "mean_Å": 2.03}, "W": {"count": 4, "shortest_Å": 2.89, "mean_Å": 3.04}}, "charge_e": 1.56, "volume_Å³": 14.0, "moment_μB": 0.0, "atoms_near": "N 1.49 -1.06 -0.83; N 0.82 0.85 1.65; N -1.90 -0.77 -0.16; N -1.04 2.48 0.33; W -2.58 1.15 -0.58; N 0.61 2.07 -1.93; W 1.10 2.66 0.50; W 0.74 -1.76 -2.49; W -2.02 -1.47 -2.01; N 1.47 -1.64 2.48; N -1.37 -2.31 2.03; N -0.63 -3.00 -1.59; W 3.32 -0.58 -1.04; W -3.00 -1.16 1.50; W 2.56 0.07 2.46"}, "moving_most_across_the_top": "the guest", "at_the_end": {"neighbours": {"N": {"count": 6, "shortest_Å": 2.11, "mean_Å": 2.25}, "W": {"count": 6, "shortest_Å": 2.91, "mean_Å": 3.28}}, "charge_e": 1.77, "volume_Å³": 11.9, "moment_μB": 0.0}, "jump_Å": 1.89, "neighbours_left_behind": 5, "other_atoms_that_moved_over_1_Å": [], "band": [[0.0, 0.0], [0.2, 0.03], [0.5, 0.08], [0.8, -0.02], [1.1, -0.46], [1.5, -1.03], [1.7, -1.29], [1.8, -1.39], [1.8, -1.39], [1.9, -1.42], [1.9, -1.44]], "moved_with_spin": false, "rise_in_the_cell's_pressure_from_start_to_top_GPa": -0.09, "estimated_change_at_a_relaxed_volume_eV": {"barrier": 0.01}}}], "run_times": ["r²SCAN relaxations and elastic bands in our DFT code, for a hop into a vacancy, 7 runs (111 atoms): 28 to 55 s each on one H200.", "searches for lower electronic states, and single points in r²SCAN, PBEsol and RPBE, in our DFT code, 12 runs (111 to 112 atoms): 28 to 101 s each on one H200.", "a search for paths on the learned potential PET-MAD-S 1.6, 4 runs (111 atoms): 97 to 798 s each on 4 vCPUs (AMD EPYC).", "r²SCAN relaxations in our DFT code, of a guest on the host's site, 4 runs (112 atoms): 176 to 226 s each on 8 vCPUs (AMD EPYC).", "r²SCAN relaxations and elastic bands in our DFT code, for a hop into a vacancy (111 atoms): 234 s on 16 vCPUs (AMD EPYC).", "searches for lower electronic states, and single points in r²SCAN, PBEsol and RPBE, in our DFT code (112 atoms): 896 s on 16 vCPUs (AMD EPYC).", "r²SCAN relaxation of an element's crystal in our DFT code, 2 runs (1 atoms): 9 to 19 s each on 8 vCPUs (AMD EPYC).", "PBEsol relaxation of an element's crystal in our DFT code, 2 runs (1 atoms): 7 to 16 s each on 8 vCPUs (AMD EPYC).", "RPBE relaxation of an element's crystal in our DFT code, 2 runs (1 atoms): 8 to 20 s each on 8 vCPUs (AMD EPYC).", "searches for lower electronic states, and single points in r²SCAN, PBEsol and RPBE, in our DFT code, 2 runs (112 atoms): 30 to 36 s each on one H100."]}